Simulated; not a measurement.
{"formula": "ScNiRhIr", "space_group": "Pmmm", "property": "Bader charges", "method": {"name": "r²SCAN, with Bader's analysis of the density", "program": "our DFT code", "known_error": "In our tests on over 100 crystals, our DFT code's and VASP's mean charges of an element differed by 0.01 e in the median, and by about 0.3 e at most, in perchlorates, where our DFT code's match a calculation with all the electrons."}, "notes": ["A Bader charge is not an oxidation state: in a salt it's usually smaller, and in an alloy it also counts how the atoms share the space.", "Our own script averages the atoms' charges, and gives any maximum of the density on a bond between two like atoms of a non-metal or metalloid to those atoms.", "Electrons between the atoms, as in an electride, count as an atom's unless the density has a maximum there.", "The values leave out spin–orbit coupling."], "values": {"mean_charges_e": {"Sc": 1.59, "Ni": -0.1, "Rh": -0.57, "Ir": -0.93}, "mean_basin_volumes_Å3": {"Sc": 8.9, "Ni": 12.1, "Rh": 16.5, "Ir": 18.9}}, "structure": {"cell": {"a": 3.716, "b": 3.875, "c": 3.921}, "sites": [["Sc", "1a", 0, 0, 0], ["Ni", "1g", 0, 0.5, 0.5], ["Rh", "1f", 0.5, 0.5, 0], ["Ir", "1d", 0.5, 0, 0.5]], "relaxed_in": "r²SCAN", "starting_structure": "a calculated one from the Alexandria database"}, "ground_state": {"method": "r²SCAN", "program": "our DFT code", "energy_above_hull_meV_per_atom": 61, "magnetic_order": "none"}, "run_times": {"this_property": ["Our DFT code, r²SCAN single point with Bader charges (4 atoms, 3,718 k-points): 46 s on 4 vCPUs (AMD EPYC)."]}}